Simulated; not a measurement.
{"series": "Defects on Be's site in BeO, at a charge of 0, as scatterers of heat", "what_changes": "the guest", "about": "These values are gathered from the members' own records, and the series may have further members that aren't given here. A pair of members is compared in the methods that have both. The methods disagree on it if two put it in opposite orders, each by more than any stated margin, and it's otherwise too close to tell if one is within that margin. Signs are counted likewise. A percentage is null where the mean size is within the margin. Agreement between methods doesn't show that they're right.", "quantities": [{"quantity": "the thermal resistivity that 1e20 defects per cm³ add at 300 K, in m K/kW", "methods_and_checks": ["Each value is from VASP's force constants in that method, our T-matrix for one defect, and phono3py's Boltzmann equation, with our own sum over the three lowest branches. HSE06 and PBEsol take part of their force constants from r²SCAN, so the three aren't independent. Scattering by free carriers is left out, and for dopants that give them the measured added resistivity is typically four times r²SCAN's. For other impurities r²SCAN's is typically off by a factor of 1.6, either way. Both missed our pass mark of 1.5. Defects nearly always lower the conductivity, so the tally of signs says little here."], "members": [{"member": "Mg", "r²SCAN": 2.29, "HSE06": 2.21, "PBEsol": 2.18}, {"member": "Si", "note": "It's rough in PBEsol, for a reason that its own record gives.", "r²SCAN": 5.48, "HSE06": 5.07, "PBEsol": 5.51}, {"member": "Zn", "r²SCAN": 3.17, "HSE06": 3.03, "PBEsol": 2.98}, {"member": "Ge", "r²SCAN": 5.65, "HSE06": 5.4}], "agreement": {"all methods": {"on_each_member's_sign": {"agree": 4, "disagree": 0}, "on_each_pair's_order": {"agree": 6, "disagree": 0}}, "HSE06 against r²SCAN": {"on_each_member's_sign": {"agree": 4, "disagree": 0}, "on_each_pair's_order": {"agree": 6, "disagree": 0}, "mean_difference": -0.22, "mean_absolute_difference_as_percent_of_the_mean_size": 5.3, "mean_absolute_difference_in_changes_between_members_as_percent_of_their_mean_size": 8.9}, "PBEsol against r²SCAN": {"on_each_member's_sign": {"agree": 3, "disagree": 0}, "on_each_pair's_order": {"agree": 3, "disagree": 0}, "mean_difference": -0.09, "mean_absolute_difference_as_percent_of_the_mean_size": 3.0, "mean_absolute_difference_in_changes_between_members_as_percent_of_their_mean_size": 6.9}}}, {"quantity": "the fall in the conductivity, as a mean over directions, at 300 K with 1e20 defects per cm³, in per cent", "methods_and_checks": ["Each value is from VASP's force constants in that method, our T-matrix for one defect, and phono3py's Boltzmann equation, with our own sum over the three lowest branches. HSE06 and PBEsol take part of their force constants from r²SCAN, so the three aren't independent. Scattering by free carriers is left out, and for dopants that give them the measured added resistivity is typically four times r²SCAN's. For other impurities r²SCAN's is typically off by a factor of 1.6, either way. Both missed our pass mark of 1.5. Defects nearly always lower the conductivity, so the tally of signs says little here."], "members": [{"member": "Mg", "r²SCAN": 44.3, "HSE06": 45.5, "PBEsol": 44.4}, {"member": "Si", "note": "It's rough in PBEsol, for a reason that its own record gives.", "r²SCAN": 65.6, "HSE06": 65.7, "PBEsol": 66.9}, {"member": "Zn", "r²SCAN": 52.4, "HSE06": 53.3, "PBEsol": 52.2}, {"member": "Ge", "r²SCAN": 66.3, "HSE06": 67.1}], "agreement": {"margin": 1.0, "all methods": {"on_each_member's_sign": {"agree": 4, "disagree": 0}, "on_each_pair's_order": {"agree": 5, "disagree": 0, "too_close_to_tell": 1}}, "HSE06 against r²SCAN": {"on_each_member's_sign": {"agree": 4, "disagree": 0}, "on_each_pair's_order": {"agree": 5, "disagree": 0, "too_close_to_tell": 1}, "mean_difference": 0.75, "mean_absolute_difference_as_percent_of_the_mean_size": 1.3, "mean_absolute_difference_in_changes_between_members_as_percent_of_their_mean_size": 4.3}, "PBEsol against r²SCAN": {"on_each_member's_sign": {"agree": 3, "disagree": 0}, "on_each_pair's_order": {"agree": 3, "disagree": 0}, "mean_difference": 0.4, "mean_absolute_difference_as_percent_of_the_mean_size": 1.0, "mean_absolute_difference_in_changes_between_members_as_percent_of_their_mean_size": 7.0}}}, {"quantity": "the guest's mean stiffness against being moved alone, as a change in per cent from that of the atom that it replaces", "methods_and_checks": ["Each value is from VASP's force constants in that method, our T-matrix for one defect, and phono3py's Boltzmann equation, with our own sum over the three lowest branches. HSE06 and PBEsol take part of their force constants from r²SCAN, so the three aren't independent. Scattering by free carriers is left out, and for dopants that give them the measured added resistivity is typically four times r²SCAN's. For other impurities r²SCAN's is typically off by a factor of 1.6, either way. Both missed our pass mark of 1.5."], "members": [{"member": "Mg", "r²SCAN": 35.0, "HSE06": 29.0, "PBEsol": 27.0}, {"member": "Si", "note": "It's rough in PBEsol, for a reason that its own record gives.", "r²SCAN": 79.0, "HSE06": 74.0, "PBEsol": 55.0}, {"member": "Zn", "r²SCAN": 21.0, "HSE06": 13.0, "PBEsol": 10.0}, {"member": "Ge", "r²SCAN": 3.0, "HSE06": -1.0}], "agreement": {"margin": 2.0, "all methods": {"on_each_member's_sign": {"agree": 3, "disagree": 0, "too_close_to_tell": 1}, "on_each_pair's_order": {"agree": 6, "disagree": 0}}, "HSE06 against r²SCAN": {"on_each_member's_sign": {"agree": 3, "disagree": 0, "too_close_to_tell": 1}, "on_each_pair's_order": {"agree": 6, "disagree": 0}, "mean_difference": -5.75, "mean_absolute_difference_as_percent_of_the_mean_size": 16.7, "mean_absolute_difference_in_changes_between_members_as_percent_of_their_mean_size": 5.4}, "PBEsol against r²SCAN": {"on_each_member's_sign": {"agree": 3, "disagree": 0}, "on_each_pair's_order": {"agree": 3, "disagree": 0}, "mean_difference": -14.3, "mean_absolute_difference_as_percent_of_the_mean_size": 31.9, "mean_absolute_difference_in_changes_between_members_as_percent_of_their_mean_size": 27.6}}}]}